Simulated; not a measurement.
{"formula": "Y2Ti4O11", "space_group": "C2/c", "property": "Seebeck coefficient against doping and temperature", "of": {"carriers": "holes"}, "method": {"name": "Boltzmann equation at a constant relaxation time, on r²SCAN's bands with spin–orbit coupling", "program": "The DFT code and BoltzTraP2 26.3.1", "known_error": "In our only tests with gaps over 1 eV in r²SCAN, on three oxides and TiCoSb, whose gaps reach 2.2 eV, it fell short of all 14 measured coefficients, typically by a third. Our checks add no k-points between the lines that a note describes, so a value can occasionally be off by several times what they show, above all where many bands cross near an edge, as in a supercell."}, "notes": ["Each mass is that of one parabolic band with as many holes and the same conductivity or Seebeck coefficient.", "The values without an axis are for grains of all orientations side by side. In so low a symmetry the axes are the conductivity's principal ones, which are found anew at each doping and temperature.", "While one sign of carrier conducts, the coefficient depends on how the relaxation time changes with energy, and not on its length. The second set of values has scattering in proportion to the density of states, which in doped crystals missed measurements by more, nearly always falling short, and sometimes had the wrong sign.", "Doping only moves the Fermi level in the static crystal's bands, which is crude at 10²¹ per cm³. Phonon drag and polarons are left out, and whether the crystal can be so doped or so heated isn't calculated.", "The remaining notes are on the crystal's structure and ground state.", "In a wide-gap oxide of Ti, V, Nb, Ta, Mo or W, the gap in r²SCAN is typically 0 to 15% below the measured edge of absorption, by our tests."], "caution": "Some of these results are doubtful; see the notes after them.", "structure": {"cell": {"a": 13.288, "b": 5.041, "c": 12.508, "beta": 109}, "sites": [["Y", "8f", 0.197, 0.0093, 0.095], ["Ti", "8f", 0.0308, 0.4486, 0.9027], ["Ti", "8f", 0.1134, 0.0583, 0.3104], ["O", "4e", 0, 0.3473, 0.25], ["O", "8f", 0.0467, 0.1384, 0.6664], ["O", "8f", 0.0698, 0.3452, 0.0568], ["O", "8f", 0.1398, 0.2682, 0.4442], ["O", "8f", 0.1621, 0.2381, 0.9018], ["O", "8f", 0.2223, 0.1817, 0.2762]], "relaxed_in": "r²SCAN", "starting_structure": "a guess, made by putting other elements into another crystal's structure, and relaxing or resizing it with learned potentials"}, "values": {"net_doping_per_cm3": [1e+18, 1e+19, 1e+20, 1e+21], "seebeck_coefficient_microvolt_per_K": {"300 K": [749, 550, 353, 162], "600 K": [822, 624, 426, 230], "900 K": [864, 666, 468, 271]}, "seebeck_coefficient_with_scattering_by_density_of_states_microvolt_per_K": {"300 K": [697, 498, 302, 119], "600 K": [788, 590, 392, 200], "900 K": [837, 638, 440, 245]}, "seebeck_coefficient_by_axis_microvolt_per_K": {"best conducting": {"300 K": [738, 539, 341, 148], "600 K": [800, 601, 403, 205], "900 K": [null, null, null, null]}, "second": {"300 K": [782, 584, 387, 201], "600 K": [862, 664, 465, 269], "900 K": [897, 699, 501, null]}, "third": {"300 K": [737, 539, 341, 144], "600 K": [809, 611, 413, 218], "900 K": [855, 657, 459, 263]}}, "conductivity_over_relaxation_time_1e18_per_ohm_m_s": {"300 K": [0.005, 0.05, 0.5, 4.3], "600 K": [0.0032, 0.032, 0.31, 2.9], "900 K": [0.0024, 0.024, 0.24, 2.3]}, "conductivity_over_relaxation_time_by_axis_1e18_per_ohm_m_s": {"best conducting": {"300 K": [0.0084, 0.084, 0.82, 7.0], "600 K": [0.0046, 0.046, 0.46, 4.1], "900 K": [null, null, null, null]}, "second": {"300 K": [0.0038, 0.038, 0.38, 3.6], "600 K": [0.0032, 0.032, 0.32, 3.2], "900 K": [0.0029, 0.029, 0.29, 2.9]}, "third": {"300 K": [0.003, 0.03, 0.29, 2.4], "600 K": [0.0017, 0.017, 0.16, 1.5], "900 K": [0.0012, 0.012, 0.12, 1.1]}}, "fermi_level_below_the_valence_band_top_eV": {"300 K": [-0.17, -0.11, -0.05, 0.02], "600 K": [-0.39, -0.28, -0.16, -0.03], "900 K": [-0.64, -0.46, -0.28, -0.1]}, "conductivity_mass_in_electron_masses": {"300 K": [5.6, 5.6, 5.7, 6.5], "600 K": [8.9, 8.9, 9.0, 9.6], "900 K": [12, 12, 12, 12]}, "seebeck_mass_in_electron_masses": {"300 K": [7.2, 7.2, 7.2, 6.8], "600 K": [6.4, 6.4, 6.4, 6.2], "900 K": [5.9, 5.9, 5.9, 5.8]}, "highest_power_factor_over_relaxation_time_1e10_W_per_m_K2_s": {"300 K": 11, "600 K": 16, "900 K": 17}, "doping_at_that_power_factor_per_cm3": {"300 K": 8e+20, "600 K": 1e+21, "900 K": 1e+21}, "seebeck_coefficient_at_that_power_factor_microvolt_per_K": {"300 K": 183, "600 K": 230, "900 K": 271}, "gap_of_these_bands_eV": 3.65}, "ground_state": {"method": "r²SCAN", "program": "dft", "energy_above_hull_meV_per_atom": 3, "magnetic_order": "none"}, "notes_on_the_results": {"notes": ["The holes are so heavy that they may hop rather than move in bands, which the calculation assumes.", "The bands have a gap of 3.65 eV, against a gap of 3.65 eV without spin–orbit coupling.", "Within 0.3 eV of their top, the valence bands have maxima at the zone-boundary point k = (1, 0, 0) (one valley, shared by 2 bands), at the zone-boundary point k = (0, 0, 0.5) (one valley, 0.09 eV lower), at a point near k = (1, 0.17, 0) (2 valleys, 0.13 eV lower), at the zone-boundary point k = (0, 0, 0.5) (one valley, 0.13 eV lower) and further off at other points. Here k is in the reciprocal axes of the conventional cell. Valleys with a barrier of under 15 meV between them count as one. Where two bands cross, the interpolation can make the crossing look like a valley.", "The sums count the calculated bands' states within 1.2 eV of the band edges, with BoltzTraP2's limit on the Fermi function's argument (fd._FD_XMAX) set to 60. For the second set, our script finds the mean squared velocity at each energy in bins of 0.005 meV, on up to eight randomly shifted k-meshes.", "BoltzTraP2 interpolated the bands from 291 k-points that symmetry leaves distinct, and misses further points near the edges by about 1 meV. The crystal's lattice planes lie up to 11.8 Å apart, so each k-point near a band edge was put on a line of 12 across the zone, at right angles to those planes. As a check, the sums were repeated with lines of half as many, and with a Fourier series that is smoother from one line to the next, each time with other random shifts. That changes the given tables of Seebeck coefficients and conductivities by 4% or less, with a coefficient's size taken as at least 86 μV/K and at most 500. Any that it changes by over 5%, or doesn't give, is null, as is an axis's coefficient wherever its conductivity is. So is any mass or power factor that rests on one, or itself changes by over 10%, or whose best doping isn't settled.", "The highest power factor is sought among the dopings of 10¹⁷ to 10²¹ per cm³ that give the coefficient the carriers' own sign, and leave the Fermi level within 0.5 eV of the gap. At 600 and 900 K it is still rising at one of those limits."]}, "run_times": {"this_property": ["r²SCAN+SOC single point with band energies, 2 runs (34 atoms, 30 k-points): 46 s (bands at 36 k-points) and 63 s (bands at 59 k-points) on 16 vCPUs (AMD EPYC).", "r²SCAN+SOC single point with band energies, 2 runs (34 atoms, 30 k-points, bands at 115 k-points): 74 s to 3.8 min each on 16 vCPUs (Intel Xeon).", "BoltzTraP2, band interpolation and Boltzmann transport, 3 runs (34 atoms, 37 bands): from 41 s (150 irreducible k-points) to 49 s (291 irreducible k-points) on 4 vCPUs (AMD EPYC), summing to 2.2 min.", "BoltzTraP2, band interpolation and search for valleys (34 atoms, 37 bands, 67 irreducible k-points): 3 s on 4 vCPUs (AMD EPYC).", "Together these used 2.0 vCPU-hours."]}}